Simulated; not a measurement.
{"formula": "MoS2", "space_group": "P6_3/mmc", "property": "point defect", "of": {"defect": "Y on Mo's site"}, "method": {"name": "r²SCAN+rVV10 supercell at one k-point, searched from several starting structures in PBEsol, corrected for its size, and set against HSE06's band edges, with the energies of the states that are stable or nearly so from a larger supercell of 114 atoms", "program": "VASP 6.6.1, with our DFT code for the band edges and the permittivity, and pydefect 0.10.1 for the correction", "known_error": "This sort of defect wasn't checked systematically, but donors' levels deeper than 0.1 eV were 0.4 eV from measured ones on average, and anion vacancies' 0.6 eV; formation energies were 0.5 eV off for Schottky and Frenkel pairs, nearly all in halides, and a like calculation of neutral oxygen vacancies was 0.8 eV off; those tests had no larger supercell."}, "notes": ["Charges from +1 to −1 were calculated, in a supercell of 54 atoms whose images lie 9.5 Å apart. There, at one mean-value k-point, away from Γ, VASP relaxed 13 defect structures with PBEsol, and then, with r²SCAN+rVV10, the best at each charge that the defect held. A relaxation stops, often at its first step in the second functional, once it is predicted to gain under 4 meV more in the first or 8 meV in the second, and that gain is counted. One that runs out of steps may have up to 50 meV left. The size correction (after Kumagai and Oba) uses a static permittivity of 5.8 to 14.8 by axis."], "caution": "Some of these results are doubtful; see the notes after them.", "structure": {"cell": {"a": 3.173, "c": 12.435}, "sites": [["Mo", "2c", "1/3", "2/3", 0.25], ["S", "4f", "1/3", "2/3", 0.6249]], "relaxed_in": "r²SCAN+rVV10", "starting_structure": "a measured one from the Crystallography Open Database"}, "values": {"host_band_gap_eV": 1.47, "stable_charges": [0, -1], "further_charges_may_be_stable": true, "transition_levels": [{"charges": "0/-1", "above_valence_band_eV": 0.15, "below_conduction_band_eV": 1.32}], "formation_energy_with_fermi_level_at_valence_band_top_eV": {"+1": 4.69, "0": 3.98, "-1": 4.13}, "formation_energy_with_fermi_level_in_mid_gap_eV": null, "growth_for_these_energies": {"favours_the_defect": "most", "chemical_potentials_from_elements_at_0_K_eV": {"Y": -5.94, "Mo": -2.81}, "in_equilibrium_with": ["solid YS₂ (structure by analogy)"]}, "unpaired_electrons": {"0": 1, "-1": null}, "capture_of_a_carrier": {"charge_before": 0, "captures": "electron", "zero_phonon_line_eV": 1.32, "relaxation_energy_eV": 0.02, "mean_phonon_energy_meV": null, "huang_rhys_factor": null, "classical_barrier_to_nonradiative_capture_eV": null, "emission_peak_if_radiative_eV": 1.3, "emission_width_at_300_K_eV": 0.07}}, "ground_state": {"method": "r²SCAN+rVV10", "program": "our DFT code", "energy_above_hull_meV_per_atom": 0, "magnetic_order": "none"}, "notes_on_the_results": {"notes": ["Aligned by the mean electrostatic potential, HSE06's valence-band top lies 0.28 eV below r²SCAN+rVV10's, and its conduction-band bottom 0.18 eV above r²SCAN+rVV10's, whose gap is 1.02 eV with the supercell's settings. Unless it is said below, a deep level stays put while those edges move, so its depth changes by that edge's shift.", "With r²SCAN+rVV10, VASP also relaxed the states that are stable or nearly so in a larger supercell, of 114 atoms whose images lie 13.8 Å apart, and corrected them likewise. That changed their energies by −0.38 eV at 0 and −0.44 eV at −1. The results include those changes, while the structures, the relaxation that follows a capture and any other state's energy are the first cell's. Counting from the valence-band top, the first cell alone gave (0/−1) at 0.21 eV. A still larger cell might move the formation energy by up to as much again, either way.", "At a charge of −1, it has 6 S at 2.58 Å, where Mo had 6 S at 2.40 Å. At a charge of 0, with one unpaired electron and 56% of the atoms' spin on two Mo, it has 6 S at 2.57 to 2.60 Å, where Mo had 6 S at 2.40 Å.", "At a charge of 0 the defect can capture an electron from the conduction-band bottom, which frees 1.32 eV. The atoms then move, by 0.6 amu^½ Å in mass-weighted distance, and give 0.02 eV to phonons, so the emission peaks at 1.30 eV. They relax too little within the cell for the phonons' energy to be told from noise, but by a classical estimate the band is 0.07 eV wide at half its height at 300 K. As it came, that energy is 35 meV, for a Huang–Rhys factor of 0.5, which is only for information. The two states' parabolas cross 23.8 eV up, which is the classical barrier to capture without light. Any error in HSE06's gap passes into these energies. With so little relaxation the barrier can't be told from noise either. In our tests in GaN, this method's emission peaks were 0.15 to 0.9 eV too low.", "The spin isn't settled, since in the first supercell, with two unpaired electrons the charge of −1 lies only about 0.10 eV higher than with none.", "These numbers aren't settled, and are only for information. In mid-gap the formation energy came out at 3.40 eV.", "At a charge of +1, where it isn't stable, the last carriers may be the band's own, which only so small a cell holds near the defect. No charge more negative than −1 was calculated, though it may reach one, so a level may be missing, and the formation energy too high. This Y has three valence electrons fewer than the Mo that it replaces, so the defect could take electrons as far as a charge of −3, and may well have further acceptor levels. Each charge's spin was chosen at a k-point that splits degenerate levels, and in PBEsol unless another came close there, so a higher one may be the true one. Only the nearest neighbours are listed, so longer bonds may be left out. Where Y has a partly filled d shell, its levels are less sure, since r²SCAN misplaces such a shell.", "The functionals r²SCAN+rVV10, HSE06 and DD-RSH-CAM agree that this defect can turn negative (an acceptor level), and that it is stable at a charge of 0 and −1. A level counts here however deep it is, and needn't dope the crystal. Further charges may be stable in each. The one level that can be compared is (0/−1): r²SCAN+rVV10, HSE06 and DD-RSH-CAM put it 10%, 10% and 10% of the way up their gaps, and differ by under 1% of the gap. These results aren't independent: each hybrid starts from r²SCAN+rVV10's structures and spins and tries no other charge, and r²SCAN+rVV10 takes HSE06's band edges.", "Across a series of dopants on Mo's site in this crystal, r²SCAN+rVV10, HSE06 and DD-RSH-CAM agree on the trend of the levels that all three give as values. Among 20 dopants, 224 pairs of those levels have the same charges and lie at least 5% of the gap apart in some functional, and all three put 224 of these pairs in the same order. That leaves out any level that one of them doesn't settle, on which they may agree less. On whether a dopant can turn positive, negative, both or neither anywhere in the gap, they agree for 19 of the 20 whose stable charges all three give.", "The remaining notes are on the crystal's structure and ground state.", "At its size, the gap in r²SCAN+rVV10 is typically 20 to 40% too narrow, by our tests, and can be under half the real one."]}, "run_times": {"this_property": ["Our DFT code, r²SCAN single point, 2 runs (6 atoms): 4 s (98 k-points) and 9 s (432 k-points) on 4 vCPUs (Intel Xeon).", "Our DFT code, r²SCAN single point with band energies, 4 runs (6 atoms): from 7 s (98 k-points, bands at 8 k-points) to 11 s (98 k-points, bands at 79 k-points) on 4 vCPUs (Intel Xeon), summing to 34 s.", "Our DFT code, HSE06 single point with band energies (6 atoms, 243 k-points, bands at 4 k-points): 47 s on 16 vCPUs (Intel Xeon).", "Our DFT code, r²SCAN DFPT Γ-point phonons, permittivity and Born charges with their ground state (6 atoms, 243 k-points, further k-points of its own for the field's response): 12 s on 16 vCPUs (Intel Xeon).", "pydefect, finite-size charge corrections, 17 runs: 2 to 4 s each on 4 vCPUs (AMD EPYC), summing to 46 s.", "Its runs, timed or not, include those on the perfect crystal, and any on an element, but not those behind its hull of competing phases."]}}